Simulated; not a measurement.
{"formula": "Ge4SeS3", "space_group": "P-1", "property": "a dopant's or impurity's charge states, levels and formation energy", "of": {"defect": "interstitial Cu"}, "series": ["Guests between the atoms in Ge4SeS3 (P-1)", "Cu between the atoms in different crystals"], "results": {"r²SCAN+rVV10": {"method": {"name": "r²SCAN+rVV10 supercell at one k-point, searched from several starting structures in PBEsol, corrected for its size, and set against HSE06's band edges, with the energies of the states that are stable or nearly so from a larger supercell of 144 atoms at four k-points", "program": "VASP 6.6.1 for the supercells and the alignment of the band edges, and our DFT code for the host's permittivities, gap in HSE06 and competing phases, with our own scripts for the search, the relaxations and the size correction", "known_error": "As it's run here, against 10 measured levels of interstitials (all in Si or Ge), this method was 0.08 eV off on average, or 7% of the gap (18% at worst), where guessing mid-gap is 27% off. Any that it didn't find in the gap (2) count as at its edge. That passed our mark. The tests of the method as it's run here weren't blind: the calculation, and our rules for which values count, were refined after results on those cases had been seen, though nothing was fitted to them. Formation energies were checked only for 8 interstitial 3d metals in Si, and were 0.43 eV (16%) from measured ones on average, and mostly too low.", "formation_energies": "They are VASP's, all shifted by under 0.01 eV, which is our DFT code's difference from it on single points at a charge of +1, each with its own elements. That is because VASP's PAW files here are lighter."}, "values": {"host_band_gap_in_HSE06_eV": 1.62, "stable_charges": [1, -1], "transition_levels": [{"charges": "+1/-1", "above_valence_band_eV": 1.1, "below_conduction_band_eV": 0.52}], "formation_energy_with_fermi_level_at_valence_band_top_eV": {"+1": 0.35, "0": 1.59, "-1": 2.56}, "formation_energy_with_fermi_level_in_mid_gap_eV": 1.16, "growth_for_these_energies": {"favours_the_defect": "most", "chemical_potentials_from_elements_at_0_K_eV": {"Cu": -0.37}, "in_equilibrium_with": ["the phases into which the crystal would decompose, in its place", "elemental Ge", "solid GeS₂ from the Materials Project", "solid Cu₅Ge₂S₇ (structure by analogy)"]}}, "bader_charges": {"method": "Bader's partition of r²SCAN+rVV10's density in our DFT code, on VASP's structures and spins, in units of e. They are usually much smaller than formal charges.", "by_the_cell's_charge": {"+1": {"guest": 0.39, "nearest_neighbours": [{"element": "Ge", "count": 2, "mean_charge": 0.8, "in_the_perfect_crystal": 0.8}, {"element": "Se", "count": 1, "in_the_perfect_crystal": -0.68}, {"element": "S", "count": 2, "mean_charge": -0.86, "in_the_perfect_crystal": -0.86}]}, "−1": {"guest": 0.26, "nearest_neighbours": [{"element": "Ge", "count": 2, "mean_charge": 0.61, "in_the_perfect_crystal": 0.83}, {"element": "S", "count": 2, "mean_charge": -0.88, "in_the_perfect_crystal": -0.86}]}}}, "second_code": {"method": "Our DFT code repeated the stable states in r²SCAN+rVV10 as single points on VASP's structures and spins, with its own PAW files and its own energies of the elements. It then searched each for a lower electronic state, with the spin free and the atoms held. The structures, the band edges, any change in a larger supercell and any hydrogen-like estimate are taken from the first calculation, so those aren't checked.", "levels_above_valence_band": {"(+1/−1)": {"VASP_eV": 1.1, "difference_as_percent_of_the_gap": 0.7}}, "formation_energy_from_the_elements_in_mid_gap": {"VASP_eV": 0.79, "dft_eV": 0.79, "difference_as_percent": 0.4}, "search_by_charge": {"+1": "It found no state more than 0.05 eV lower.", "−1": "It found no state more than 0.05 eV lower."}}, "g0w0": {"method": "Our DFT code ran G₀W₀ from r²SCAN, without spin–orbit coupling, on the host's own cell, with a k-mesh of 3×3×2, and on the defect's closed shells, with the supercell's 64 sites and one k-point. A closed shell's quasiparticle gives the level with the atoms held, and our own code corrects that for the cell's size, taking its charge as a point. VASP's energy of the relaxation that follows is added where an electron leaves, and subtracted where one arrives. A level that takes several electrons at once is the mean of its steps. These levels weren't converged in the cell's size or checked against measurements, and a d or f level can depend strongly on the functional from which G₀W₀ starts.", "host's_gap_eV": 1.77, "levels": {"(+1/−1)": {"r²SCAN+rVV10's_level_as_percent_of_HSE06's_gap": 68, "no_value_in_G₀W₀": "Some of the charge went to a band."}}}}, "HSE06": {"method": {"name": "HSE06 supercell at one k-point, with the atoms relaxed from where r²SCAN+rVV10 left them after a search in PBEsol, and corrected for its size, with r²SCAN+rVV10's changes of energy in a larger supercell of 144 atoms at four k-points", "program": "Our DFT code, after the semilocal runs in VASP 6.6.1, with our own scripts for the search, the relaxations and the size correction", "known_error": "As it's run here, against 9 measured levels of interstitials (all in Si or Ge), this method was 0.13 eV off on average, or 12% of the gap (28% at worst), where guessing mid-gap is 26% off. Any that it didn't find in the gap (2) count as at its edge. That missed our pass mark, since it lacked over a fifth of the levels. It gave no value for 1 more. The tests of the method as it's run here weren't blind: the calculation, and our rules for which values count, were refined after results on those cases had been seen, though nothing was fitted to them."}, "values": {"host_band_gap_eV": 1.64, "stable_charges": [1, -1], "transition_levels": [{"charges": "+1/-1", "above_valence_band_eV": 1.18, "below_conduction_band_eV": 0.45}]}}, "DD-RSH-CAM": {"method": {"name": "DD-RSH-CAM supercell at one k-point, with the atoms relaxed from where r²SCAN+rVV10 left them after a search in PBEsol, and corrected for its size, with r²SCAN+rVV10's changes of energy in a larger supercell of 144 atoms at four k-points", "program": "Our DFT code, after the semilocal runs in VASP 6.6.1, with our own scripts for the search, the relaxations and the size correction", "known_error": "As it's run here, against 9 measured levels of interstitials (all in Si or Ge), this method was 0.23 eV off on average, or 20% of the gap (54% at worst), and mostly too high, where guessing mid-gap is 26% off. Any that it didn't find in the gap (2) count as at its edge. That missed our pass mark, since it lacked over a fifth of the levels. It gave no value for 1 more. The tests of the method as it's run here weren't blind: the calculation, and our rules for which values count, were refined after results on those cases had been seen, though nothing was fitted to them."}, "values": {"host_band_gap_eV": 1.57, "stable_charges": [1, -1], "transition_levels": [{"charges": "+1/-1", "above_valence_band_eV": 1.2, "below_conduction_band_eV": 0.37}]}}}, "formation_energy_from_the_elements_in_mid_gap": {"about": "The guest comes from its element at 0 K, and any atom that it replaces returns to its own, so no compound limits their chemical potentials. The Fermi level is in the middle of HSE06's gap, and each method has its own lowest charge there. The elements have r²SCAN's structures and magnetic orders in each method, but for weak moments and moves worth under 0.05 eV, and any change that r²SCAN found in a larger supercell is added in each. Unless it's noted otherwise, the r²SCAN and rev-vdW-DF2 values are VASP's, shifted by our DFT code's difference from it on single points in r²SCAN. The HSE06 value comes from the same code and supercells as its levels, with no dispersion forces. The rev-vdW-DF2 value comes from single points in VASP on r²SCAN's structures and spins, at each charge within 0.5 eV of the lowest in r²SCAN. HSE06's and rev-vdW-DF2's formation energies haven't been checked against measurements.", "r²SCAN+rVV10": {"program": "VASP, shifted towards our DFT code", "charge": 1, "energy_eV": 0.79}, "HSE06": {"program": "our DFT code", "charge": 1, "energy_eV": 0.62, "by_charge_with_fermi_level_at_valence_band_top_eV": {"+1": -0.19, "−1": 2.17}}, "rev-vdW-DF2": {"program": "VASP, shifted towards our DFT code", "charge": 1, "energy_eV": 0.82}, "agreement": {"on_the_sign": "they agree", "spread_eV": 0.2, "spread_as_percent_of_the_mean_size": 27}}, "explaining_quantities": {"about": "These are for the first supercell, and the charges that came out stable, except those whose energy is only an estimate. Each functional relaxes from the last one's structure, and stops once it's predicted to gain under 8 meV more (16 in r²SCAN, after its first step), so distances may be a few hundredths of an Å off its own minimum, or still the last one's. One k-point can split bonds that should be equal, by as much as 6% for a soft centre in a narrow gap, and so a splitting of that size doesn't show a real distortion. A guest's move off its site may be false too. Orbitals are Kohn–Sham ones at the supercell's one k-point, which misses the band edges, and count from that functional's own valence-band top with no correction for the cell's charge, so they aren't transition levels. The nearest atoms needn't all be bonded.", "host_band_edges_on_r²SCAN+rVV10's_structure_with_the_mean_potentials_aligned": {"r²SCAN+rVV10": {"valence_band_top_eV": 0.0, "conduction_band_bottom_eV": 1.24}, "HSE06": {"valence_band_top_eV": -0.19, "conduction_band_bottom_eV": 1.43}}, "host_static_permittivity_in_r²SCAN_principal_values": [16.8, 17.2, 20.9], "r²SCAN+rVV10": {"moments_and_shares": "within VASP's atomic spheres", "by_charge": {"+1": {"nearest_atoms_Å": {"S": [2.29, 2.3], "Ge": [2.35, 2.79], "Se": [2.49]}, "largest_move_of_a_host_atom_Å": 0.24, "the_cell's_moment_μB": 0, "highest_filled_orbital": {"eV": -0.18, "percent_on_the_guest": 9}, "lowest_empty_orbital": {"eV": 1.25, "percent_on_the_guest": 4}}, "-1": {"nearest_atoms_Å": {"S": [2.28, 2.28], "Ge": [2.33, 2.37]}, "largest_move_of_a_host_atom_Å": 0.99, "the_cell's_moment_μB": 0, "highest_filled_orbital": {"eV": 0.48, "percent_on_the_guest": 12}, "lowest_empty_orbital": {"eV": 1.29, "percent_on_the_guest": 2}}}}, "HSE06": {"moments_and_shares": "Hirshfeld's and Voronoi's, in our DFT code", "by_charge": {"+1": {"nearest_atoms_Å": {"S": [2.31, 2.32], "Ge": [2.37, 2.79], "Se": [2.5]}, "largest_move_of_a_host_atom_Å": 0.25, "the_cell's_moment_μB": 0, "highest_filled_orbital": {"eV": -0.2, "percent_on_the_guest": 3}, "lowest_empty_orbital": {"eV": 1.67, "percent_on_the_guest": 3}}, "-1": {"nearest_atoms_Å": {"S": [2.3, 2.31], "Ge": [2.35, 2.42]}, "largest_move_of_a_host_atom_Å": 1.0, "the_cell's_moment_μB": 0, "highest_filled_orbital": {"eV": 0.49, "percent_on_the_guest": 9}, "lowest_empty_orbital": {"eV": 1.69, "percent_on_the_guest": 1}}}}, "DD-RSH-CAM": {"moments_and_shares": "Hirshfeld's and Voronoi's, in our DFT code", "by_charge": {"+1": {"nearest_atoms_Å": {"S": [2.34, 2.35], "Ge": [2.41, 2.8, 2.93], "Se": [2.53]}, "the_cell's_moment_μB": 0, "highest_filled_orbital": {"eV": -0.22, "percent_on_the_guest": 2}, "lowest_empty_orbital": {"eV": 1.64, "percent_on_the_guest": 2}}, "-1": {"nearest_atoms_Å": {"S": [2.33, 2.34], "Ge": [2.38, 2.45]}, "largest_move_of_a_host_atom_Å": 1.02, "the_cell's_moment_μB": 0, "highest_filled_orbital": {"eV": 0.5, "percent_on_the_guest": 8}, "lowest_empty_orbital": {"eV": 1.65, "percent_on_the_guest": 1}}}}}, "structure": {"host": {"relaxed_in": "r²SCAN+rVV10", "relaxed_by": "our DFT code", "cell": {"a": 5.773, "b": 5.773, "c": 11.269, "alpha": 101.96, "beta": 101.63, "gamma": 101.46}, "sites": [["Ge", "2i", 0.1141, 0.2519, 0.1172], ["Ge", "2i", 0.2436, 0.6238, 0.6297], ["Ge", "2i", 0.2426, 0.8629, 0.371], ["Ge", "2i", 0.3783, 0.2491, 0.8775], ["Se", "2i", 0.299, 0.2985, 0.3499], ["S", "2i", 0.1939, 0.2135, 0.657], ["S", "2i", 0.2077, 0.6946, 0.1495], ["S", "2i", 0.2966, 0.8087, 0.8512]], "starting_structure": "an ordered model of a disordered alloy, made by putting other elements into a structure from the Materials Project or the Crystallography Open Database and relaxing it with the learned potential PET-OMat"}, "defect_in_r²SCAN+rVV10": {"supercell_vectors_Å": [[2.353, -11.303, 0.0], [-11.546, -0.059, -0.001], [-3.515, 2.827, -10.665]], "the_16_nearest_atoms_from_the_guest_by_charge_Å": {"+1": [["S", 0.52, -0.23, 2.22], ["S", -0.23, -1.88, -1.3], ["Ge", -1.52, 1.46, -1.05], ["Se", 1.94, 0.97, -1.22], ["Ge", -1.86, -0.68, 1.96], ["Ge", 2.2, -1.58, -1.03], ["Ge", 0.45, 2.18, 1.97], ["S", -1.05, 0.98, -3.36], ["Ge", -0.91, -1.45, -3.68], ["Se", -1.55, -3.2, 2.07], ["Ge", -3.72, -1.53, -0.91], ["Se", -2.73, 2.41, 2.07], ["Ge", 1.35, 1.42, -3.72], ["Se", -3.93, 1.01, -1.15], ["S", -1.55, 3.79, -1.2], ["Ge", 0.86, 4.12, -0.89]], "-1": [["S", -0.3, 1.76, 1.42], ["S", -1.52, 0.32, -1.68], ["Ge", -0.38, -1.89, 1.3], ["Ge", 1.95, -0.3, -1.32], ["Ge", 2.05, 2.0, 1.17], ["Ge", -0.36, -2.99, -1.44], ["S", -2.84, -1.27, 1.53], ["Ge", -1.64, 2.76, -1.42], ["S", 0.78, 3.07, -1.67], ["S", 2.05, -2.66, -1.71], ["S", 3.23, -1.37, 1.51], ["S", 0.35, -1.49, 3.57], ["Se", 1.44, 0.16, -3.78], ["Ge", -3.88, -0.24, -1.25], ["Ge", -1.05, -0.2, -4.09], ["Ge", -0.63, 1.81, 3.8]]}}}, "notes": {"on all the methods": ["Charges from +3 to −1 were calculated, in a supercell of 64 atoms whose images lie 11.5 Å apart. There, at one mean-value k-point, away from Γ, VASP relaxed 190 defect structures with PBEsol, and then, with r²SCAN+rVV10, the best at each charge that the defect held. A relaxation stops, often at its first step in the second functional, once it is predicted to gain under 4 meV more in the first or 8 meV in the second (16 after its first step), and that gain is counted. One that runs out of steps may have up to 50 meV left. The size correction (after Kumagai and Oba) uses a static permittivity of 17 to 21 by axis. Of the structures in PBEsol, 108 began from random places, at charges of +3, +2, +1, 0 and −1, and 33 of these came to no usable end. An earlier best structure at each such charge was also relaxed further in PBEsol, towards a tolerance of 0.2 meV. Where PBEsol left other forms near the best there, the lowest few were relaxed in r²SCAN+rVV10 too. Last, ten in PBEsol began from the best structure of a nearby charge. That stage found no clearly lower state that is counted.", "Only its likeliest places and some random ones were calculated, so a lower one may have been missed.", "A guest that takes a host atom's site, and leaves that atom between the others, can count as this defect too, but the search often misses such forms. The values aren't compared with those of the two as separate defects, which may cost less.", "Only the nearest neighbours are listed, so longer bonds may be left out.", "Every value leaves out spin–orbit coupling, which in r²SCAN+rVV10 hardly changes the host's gap.", "The host was relaxed with its symmetry kept. On a coarser k-mesh that both codes took, VASP's gap with the supercell's PAW files differs from our DFT code's in HSE06 by +0.005 eV (+0.3%), and in DD-RSH-CAM by +0.045 eV (+2.9%). The conduction-band bottom is set by our DFT code's gap, so depths below it from VASP's cells would change by as much against VASP's own.", "DD-RSH-CAM's share of exact exchange comes from the electronic permittivity in r²SCAN, and wasn't made self-consistent. Fitted to the screening in the random-phase approximation on r²SCAN's bands, its inverse range is 1.26 Å⁻¹.", "The search can still miss a lower structure. In 91 settled defects of a random sample, twelve further random starting structures at each charge that they held lowered the least energy at some Fermi level by over 0.1 eV in 11, in r²SCAN's first supercell. The median of those falls was 0.4 eV (17% of the gap), and the largest 1.9 eV. Counting unstable charges too, 27 of 424 states fell by over 0.1 eV. This record's search had one more round than was tested there, and how often that still misses a structure wasn't measured.", "To scale any error here, 0.1 eV is 6.2% of this crystal's gap in HSE06. The tests and other runs of ours that the methods' notes cite mostly used earlier builds of the programs."], "on r²SCAN+rVV10": ["Aligned by the mean electrostatic potential, HSE06's valence-band top lies 0.19 eV below r²SCAN+rVV10's, and its conduction-band bottom 0.19 eV above r²SCAN+rVV10's, whose gap is 1.24 eV with the supercell's settings. Unless it is said below, a deep level stays put while those edges move, so its depth changes by that edge's shift.", "With r²SCAN+rVV10, VASP also relaxed the states that are stable or nearly so in a larger supercell, of 144 atoms whose images lie 15.3 Å apart, and corrected them likewise. That changed their energies by −0.04 eV at +1, 0.00 eV at 0 and −0.02 eV at −1. In that cell they and the perfect crystal were last relaxed with four k-points in place of one, which by itself changed their energies by up to 0.01 eV. The results include those changes, while the structures and the relaxation that follows a capture are the first cell's. Any other charge takes the change of the nearest one that was repeated. Counting from the valence-band top, the first cell alone gave (+1/−1) at 1.09 eV.", "The level (+1/−1) takes more than one electron at once (negative U), and there the charge 0 lies 0.14 eV higher.", "At a charge of +1, it has 2 S at 2.29 Å, 2 Ge at 2.35 to 2.79 Å and 1 Se at 2.49 Å. At a charge of −1, it has 2 S at 2.28 Å and 2 Ge at 2.33 to 2.37 Å, and one Ge atom has moved 1.0 Å away from it.", "At a charge of +3 it or the atoms near it can rearrange, but the best such structure that was found misses being stable by 0.76 eV where it comes nearest: it has 3 S at 2.29 to 2.42 Å and 3 Ge at 2.32 to 2.66 Å.", "These energies put the crystal 27 meV per atom above its competing phases of other formulas, which is within the functional's error, so it is taken as level with them, which narrows the chemical potentials' range or fixes them. From its element at 0 K, whatever else that would form, it costs 0.37 eV less.", "At a charge of −1 the defect can capture a hole from the valence-band top, which frees 0.96 eV. The atoms then move, by 4.5 amu^½ Å in mass-weighted distance, and give 0.30 eV to phonons, so the emission peaks at 0.66 eV. Of that relaxation, 0.05 eV is the correction for the cell's size, mostly for the ions' polarisation beyond it. The motion and its forces are only those within the cell. By the forces that set off that motion, the phonons' mean energy is 19 meV, and so the Huang–Rhys factor is 16. That makes the band 0.18 eV wide at half its height in the cold, and 0.30 eV at 300 K. The two states' parabolas cross 0.36 eV up, which is the classical barrier to capture without light. Any error in HSE06's gap passes into these energies. This capture is at the level (0/−1), 0.96 eV above the valence-band top and 0.65 eV below the conduction-band bottom. That isn't among the levels above, since the state at a charge of 0 misses being stable by 0.14 eV where it comes nearest. In that state, with one unpaired electron and 34% of the atoms' spin on one Ge, it has 2 S at 2.26 Å and 2 Ge at 2.35 Å, and one Ge atom has moved 0.8 Å away from it. Stiff modes rule the phonons' mean energy, so the Huang–Rhys factor is a lower bound. This isn't the light of a transition within Cu's own d or f shells, which wasn't calculated. In our tests of an earlier version of this method in GaN, emission peaks were 0.15 to 0.9 eV too low, or 4 to 26% of its gap.", "Where Cu has a partly filled d or f shell, its levels are less sure, since r²SCAN misplaces such a shell.", "At a charge of +2, where it isn't stable, the last carriers may be the band's own, which only so small a cell holds near the defect.", "The chemical potentials rest on energies at 0 K in r²SCAN+rVV10, by our DFT code, of the elements, the host and any competing phases, each relaxed within its symmetry and searched for lower magnetic states in small cells. Those phases were picked from lists of known and predicted crystals by earlier calculations and learned potentials' estimates, so one may have been missed. Unmeasured cells that seem to be only the host with a little of the guest weren't counted.", "The potentials depend on a compound of which our lists have no measured structure. If it isn't really so stable, the defect would usually cost less."], "on HSE06": ["Our DFT code then relaxed the perfect cell and five of the defect's structures in HSE06, on the same lattice but without dispersion forces. The perfect cell's atoms moved by up to 0.02 Å, which gained 0.02 eV, and the defect's structures were given the same moves beforehand. The valence-band top and the gap of 1.64 eV are HSE06's by our DFT code for the crystal's own cell, whose atoms were relaxed likewise, but on a k-mesh and with its symmetry kept. That widened the gap by 0.02 eV.", "At each structure's end our DFT code searched for a lower electronic state, with the net spin free. The atoms were held in that search, so it can miss a state that is lower only once they have moved. For the states that count it found none more than 0.03 eV lower.", "With r²SCAN+rVV10, VASP also relaxed the states that are stable or nearly so in a larger supercell, of 144 atoms whose images lie 15.3 Å apart, and corrected them likewise. That changed their energies by −0.04 eV at +1, 0.00 eV at 0 and −0.02 eV at −1. In that cell they and the perfect crystal were last relaxed with four k-points in place of one, which by itself changed their energies by up to 0.01 eV. HSE06 wasn't run in that cell, and its energies at those charges are given the same changes. Any other charge takes the change of the nearest one that was repeated.", "As the Fermi level rises through the gap, the defect's charge goes from +1 to −1. (+1/−1) lies 1.18 eV above the valence-band top and 0.45 eV below the conduction-band bottom. It takes more than one electron at once (negative U), and there the charge 0 lies 0.20 eV higher.", "Counting from the valence-band top, the study from r²SCAN+rVV10's energies, in HSE06's gap of 1.62 eV on r²SCAN's structure, has (+1/−1) at 1.10 eV.", "At a charge of +1, it has 2 S at 2.31 Å, 2 Ge at 2.37 to 2.79 Å and 1 Se at 2.50 Å. At a charge of −1, it has 2 S at 2.30 Å and 2 Ge at 2.35 to 2.42 Å, and one Ge atom has moved 1.0 Å away from it.", "At a charge of +3 it can rearrange, but the best such structure that was found misses being stable by 0.64 eV where it comes nearest: it has 3 S at 2.30 to 2.44 Å and 3 Ge at 2.35 to 2.65 Å.", "The defect's own relaxation in HSE06 gained 0.02 eV at +3, 0.02 eV at +2, 0.02 eV at +1, 0.03 eV at 0 and 0.05 eV at −1.", "The following capture's numbers are only for information, and aren't settled, since one of its two states isn't counted as stable. At a charge of −1 the defect can capture a hole from the valence-band top, which frees 0.98 eV. The atoms then move, by 4.4 amu^½ Å in mass-weighted distance, and give 0.36 eV to phonons, so the emission peaks at 0.62 eV. Of that relaxation, 0.05 eV is the correction for the cell's size, mostly for the ions' polarisation beyond it. The motion and its forces are only those within the cell. By the forces that set off that motion, the phonons' mean energy is 19 meV, and so the Huang–Rhys factor is 19. That makes the band 0.19 eV wide at half its height in the cold, and 0.33 eV at 300 K. The two states' parabolas cross 0.27 eV up, which is the classical barrier to capture without light. Any error in HSE06's gap passes into these energies. This capture is at the level (0/−1), 0.98 eV above the valence-band top and 0.66 eV below the conduction-band bottom. That isn't among the levels above, since the state at a charge of 0 misses being stable by 0.20 eV where it comes nearest. In that state, with one unpaired electron, it has 2 S at 2.29 Å and 2 Ge at 2.39 Å, and one Ge atom has moved 0.8 Å away from it.", "Where Cu has a partly filled d or f shell, its levels are less sure, since its starting structures and spins come from semilocal functionals, and a hybrid too can misplace such a shell."], "on DD-RSH-CAM": ["Our DFT code then relaxed the perfect cell and five of the defect's structures in DD-RSH-CAM, on the same lattice but without dispersion forces. The perfect cell's atoms moved by up to 0.01 Å, which gained 0.01 eV, and the defect's structures were given the same moves beforehand. The valence-band top and the gap of 1.57 eV are DD-RSH-CAM's by our DFT code for the crystal's own cell, whose atoms were relaxed likewise, but on a k-mesh and with its symmetry kept. That widened the gap by 0.01 eV. DD-RSH-CAM's share of exact exchange falls from 100% at short range to 9% at long range, which is the inverse of the crystal's electronic permittivity, and is half way between at 0.4 Å.", "At each structure's end our DFT code searched for a lower electronic state, with the net spin free. The atoms were held in that search, so it can miss a state that is lower only once they have moved. For the states that count it found none more than 0.03 eV lower.", "With r²SCAN+rVV10, VASP also relaxed the states that are stable or nearly so in a larger supercell, of 144 atoms whose images lie 15.3 Å apart, and corrected them likewise. That changed their energies by −0.04 eV at +1, 0.00 eV at 0 and −0.02 eV at −1. In that cell they and the perfect crystal were last relaxed with four k-points in place of one, which by itself changed their energies by up to 0.01 eV. DD-RSH-CAM wasn't run in that cell, and its energies at those charges are given the same changes. Any other charge takes the change of the nearest one that was repeated.", "As the Fermi level rises through the gap, the defect's charge goes from +1 to −1. (+1/−1) lies 1.20 eV above the valence-band top and 0.37 eV below the conduction-band bottom. It takes more than one electron at once (negative U), and there the charge 0 lies 0.22 eV higher.", "Counting from the valence-band top, the study from r²SCAN+rVV10's energies, in HSE06's gap of 1.6 eV, has (+1/−1) at 1.10 eV. That puts (+1/−1) 0.52 eV below HSE06's conduction-band bottom.", "At a charge of +1, it has 2 S at 2.35 Å, 2 Ge at 2.41 to 2.80 Å and 1 Se at 2.53 Å. At a charge of −1, it has 2 S at 2.33 Å and 2 Ge at 2.38 to 2.45 Å, and one Ge atom has moved 1.0 Å away from it.", "At a charge of +3 it can rearrange, but the best such structure that was found misses being stable by 0.58 eV where it comes nearest: it has 3 S at 2.33 to 2.46 Å and 3 Ge at 2.37 to 2.68 Å.", "In DD-RSH-CAM some of the charge is in a band at a charge of +2, so that state is left out.", "The defect's own relaxation in DD-RSH-CAM gained 0.05 eV at +3, 0.05 eV at +1, 0.06 eV at 0 and 0.07 eV at −1.", "The following capture's numbers are only for information, and aren't settled, since one of its two states isn't counted as stable. At a charge of −1 the defect can capture a hole from the valence-band top, which frees 0.98 eV. The atoms then move, by 4.3 amu^½ Å in mass-weighted distance, and give 0.32 eV to phonons, so the emission peaks at 0.66 eV. Of that relaxation, 0.05 eV is the correction for the cell's size, mostly for the ions' polarisation beyond it. The motion and its forces are only those within the cell. By the forces that set off that motion, the phonons' mean energy is 18 meV, and so the Huang–Rhys factor is 18. That makes the band 0.18 eV wide at half its height in the cold, and 0.31 eV at 300 K. The two states' parabolas cross 0.34 eV up, which is the classical barrier to capture without light. Any error in DD-RSH-CAM's gap passes into these energies. This capture is at the level (0/−1), 0.98 eV above the valence-band top and 0.59 eV below the conduction-band bottom. That isn't among the levels above, since the state at a charge of 0 misses being stable by 0.22 eV where it comes nearest. In that state, with one unpaired electron, it has 2 S at 2.32 Å and 2 Ge at 2.42 Å, and one Ge atom has moved 0.8 Å away from it.", "Where Cu has a partly filled d or f shell, its levels are less sure, since its starting structures and spins come from semilocal functionals, and a hybrid too can misplace such a shell."]}, "run_times": ["HSE06 single point, with a search for lower states, in our DFT code, 2 runs (64 to 65 atoms): 770 to 940 s each on 8 vCPUs (Intel Xeon).", "HSE06 relaxation, with a search for lower states, in our DFT code, 6 runs (64 to 65 atoms): 331 to 1,161 s each on 8 vCPUs (AMD EPYC, Intel Xeon).", "HSE06 band edges of the host in our DFT code, 2 runs (16 atoms): 30 to 55 s each on 16 vCPUs (AMD EPYC).", "HSE06 relaxation of the host's own cell in our DFT code (16 atoms): 64 s on 8 vCPUs (Intel Xeon).", "DD-RSH-CAM single point, with a search for lower states, in our DFT code, 2 runs (64 to 65 atoms): 596 to 737 s each on 8 vCPUs (Intel Xeon).", "DD-RSH-CAM relaxation, with a search for lower states, in our DFT code, 6 runs (64 to 65 atoms): 250 to 1,667 s each on 8 vCPUs (AMD EPYC, Intel Xeon).", "DD-RSH-CAM band edges of the host in our DFT code, 2 runs (16 atoms): 67 to 84 s each on 16 vCPUs (Intel Xeon).", "DD-RSH-CAM relaxation of the host's own cell in our DFT code (16 atoms): 215 s on 8 vCPUs (Intel Xeon).", "HSE06 single point of a reference in our DFT code (1 atoms): 14 s on 8 vCPUs (AMD EPYC).", "r²SCAN+rVV10 single point, with a search for lower states, in our DFT code, 3 runs (64 to 65 atoms): 49 to 96 s each on 8 vCPUs (AMD EPYC).", "r²SCAN+rVV10 single point of a reference in our DFT code (1 atoms): 3 s on 8 vCPUs (AMD EPYC).", "G₀W₀ of the host in our DFT code (16 atoms): 107 s on 16 vCPUs (Intel Xeon).", "G₀W₀ of a doped supercell in our DFT code, 2 runs (65 atoms): 199 to 338 s each on 16 vCPUs (Intel Xeon)."]}